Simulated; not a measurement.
{"formula": "ZnS", "space_group": "P6_3mc", "property": "the electronic and static permittivities, Born charges and optical vibrations at Γ", "method": {"name": "the dielectric response, starting from the crystal as relaxed in r²SCAN", "program": "our DFT code", "run_in": "r²SCAN", "as_run": ["Our DFT code calculated the response to a field and the vibrations at Γ by perturbation theory in r²SCAN, for the relaxed crystal. The k-mesh may be coarse for the vibrations. It wasn't refined further, since a small error in their forces would change the static permittivity by under 4%."], "by_quantity": ["birefringence: r²SCAN, of the electrons alone, at long wavelengths; in size", "refractive index: r²SCAN, of the electrons alone, at long wavelengths"], "in_general": "Perturbation theory gives the electronic permittivity and, except in most magnets, the Born charges. Where it can't take the ground state's functional, another stands in. Harmonic vibrations give the ions' part. Against measurements, r²SCAN's electronic permittivity was typically 5% off (HSE06's 2%), at worst 31% high or 66% low, and the top frequency 3%. Across 120 crystals, r²SCAN's static permittivity was typically 4% off below 20, and 21% above. Our DFT code gives the electrons' response and force constants. A repeat uses VASP. Our own scripts take slopes where runs give only forces or Berry phases, impose symmetry and sum rules, find the modes, and apply Gonze and Lee's formulas."}, "notes": ["Our DFT code calculated the response to a field and the vibrations at Γ by perturbation theory in r²SCAN, for the relaxed crystal. The k-mesh may be coarse for the vibrations. It wasn't refined further, since a small error in their forces would change the static permittivity by under 4%."], "structure": {"cell": {"a": 3.806, "c": 6.245}, "sites": [["Zn", "2b", "1/3", "2/3", 0], ["S", "2b", "1/3", "2/3", 0.3743]], "relaxed_in": "r²SCAN", "starting_structure": "a measured one from the Crystallography Open Database"}, "values": {"electronic_permittivity": 5.38, "static_permittivity": 8.4, "refractive_index": 2.319, "birefringence": 0.023, "lowest_optical_vibration_at_Γ_in_cm⁻¹": 72, "highest_vibration_at_Γ_without_the_longitudinal_shift_in_cm⁻¹": 339, "highest_vibration_at_Γ_with_the_longitudinal_shift_in_cm⁻¹": 343}, "notes_on_the_results": {"notes": ["Electronic permittivity ε∞, with the ions held: 5.34 in the plane of a and b and 5.45 along c, with a mean of 5.38. Well below the gap and above the vibrations, the mean gives a refractive index of 2.319, and the birefringence is 0.023, with the higher index for a field along c.", "Born charges in e, as means over directions: Zn +1.97, S −1.97. For a shift and a field along c they are +2.03 and −2.03.", "Static permittivity, with the ions free and the cell held: 8.23 in the plane of a and b and 8.74 along c, with a mean of 8.40. Of the 3.02 that the ions add to the mean, 1.92 comes from the vibration at 275 cm⁻¹ (kinetic energy 67% S and 33% Zn) and 1.10 from that at 271 cm⁻¹ (67% S and 33% Zn). The polar vibrations' mean frequency, weighted by what each adds and taken over inverse squares, is 274 cm⁻¹.", "Optical vibrations at Γ, without the longitudinal shift, in cm⁻¹: 72 (×2), 196, 271*, 275* (×2), 282 (×2), 339. Those marked * are infrared-active. The lowest one's kinetic energy is 75% Zn and 25% S, and the highest one's 97% S. With the field that a long polar wave brings, the highest frequency in any direction is 343 cm⁻¹, and that vibration's kinetic energy is 67% S and 33% Zn."]}, "run_times": {"this_calculation": ["Our DFT code, r²SCAN DFPT Γ-point phonons, permittivity and Born charges with their ground state (4 atoms, 245 k-points, 384-point k-mesh for the field's response in a reduced basis, 2,048-point k-mesh for the sum of the electric susceptibility): 3.4 min on 4 vCPUs (Intel Xeon)."]}}